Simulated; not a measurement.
{"formula": "SrPd2Sb2", "space_group": "P4/nmm", "property": "surface energy and work function", "of": {"face": "(0 0 1)", "terminations": ["Sr, with Sb at 1.23 Å beneath it as cut", "Pd, with 2 Sb at 1.38 Å beneath it as cut"]}, "method": {"name": "r²SCAN on a slab", "program": "dft", "known_error": "In our r²SCAN tests, work functions were 0.2 eV too low on average and up to 0.7 (37 faces of 16 crystals), and five elements' mean surface energies within 21% of measurement; compounds' are untested."}, "notes": ["The surface stress is rough: in our test on one face of a metal, it went from 0.8 to 1.9 N/m with the mesh and the thickness.", "The cut breaks 18.4 Sr–Pd (3.59 Å), 18.4 Sr–Sb (3.64 Å) and 4.6 Pd–Sb (2.65 Å) bonds per nm², for the two new faces together.", "The slab's two sides differ, so its energy and stress are their means, and any pair of numbers is in the order of the terminations.", "The slab is bare and stoichiometric. A learned potential (PET-OMat) chose its cut and starting positions, from which r²SCAN relaxed it, with its middle held. A reconstruction may have been missed, and no other thickness was tried.", "The values leave out spin–orbit coupling."], "structure": {"origin_choice": 2, "cell": {"a": 4.667, "c": 10.771}, "sites": [["Sr", "2c", 0.25, 0.25, 0.2407], ["Pd", "2a", 0.75, 0.25, 0], ["Pd", "2c", 0.25, 0.25, 0.6279], ["Sb", "2b", 0.75, 0.25, 0.5], ["Sb", "2c", 0.25, 0.25, 0.8735]], "relaxed_in": "r²SCAN", "starting_structure": "a calculated one from the Materials Project", "slab": {"atoms": 10, "thickness_A": 10.8, "surface_cell": {"a": 4.67, "b": 4.67, "gamma": 90.0}}}, "values": {"mean_surface_energy_J_per_m2": 0.89, "work_function_eV": [1.98, 4.36], "mean_tensile_surface_stress_averaged_over_directions_N_per_m": -0.2, "outer_atoms_move_out_from_slab_middle_A": [{"Sr": -0.37}, {"Pd": -0.18}]}, "ground_state": {"method": "r²SCAN", "program": "dft", "energy_above_hull_meV_per_atom": 0, "magnetic_order": "none"}, "notes_on_the_results": {"notes": ["Another cut of this face gives 1.02 J/m², as the mean of its two sides."]}, "run_times": {"this_property": ["The learned potential PET-OMat, first guess at the structure, which DFT may not use (10 atoms): 8 s on 4 vCPUs (Intel Xeon).", "The learned potential PET-OMat, screening and relaxations of candidate slabs, 4 runs (at most 112 atoms): from 31 s (1 face) to 4.1 min (13 faces) on 16 vCPUs, summing to 6.2 min.", "r²SCAN relaxation in a fixed cell, 6 runs (cell with vacuum): from 12 s (10 atoms, 64 k-points, 4 steps) to 3.9 min (30 atoms, 32 k-points, 5 steps) on 16 vCPUs, summing to 10 min.", "r²SCAN single point, 10 runs: from 17 s (10 atoms, 1,008 k-points) to 2.3 min (60 atoms, 30 k-points, cell with vacuum) on 16 vCPUs, summing to 9.3 min.", "r²SCAN single point (10 atoms, 144 k-points, cell with vacuum): 33 s on 4 vCPUs (AMD EPYC).", "Together these used 6.9 vCPU-hours.", "These runs were for 6 cuts of its faces together."]}}